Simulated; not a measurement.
{"formula": "AlSbO4", "space_group": "I4_1md", "property": "Raman spectrum", "method": {"name": "harmonic modes at Γ, from force constants, Born charges and Raman tensors by perturbation theory in r²SCAN, with Placzek's formula for a powder's areas at 532 nm and 300 K, off resonance", "program": "The DFT code, with our own scripts for the modes, their symmetries and their areas", "known_error": "In our tests on 40 insulators, half of 110 measured Raman lines were met within 1.4%, and nine in ten within 7%; the line of largest area was the one that is measured strongest in 8 of 10 crystals (whose spectra we took from memory), and no efficiency was set against a measured one."}, "notes": ["Strongest means of largest area. Widths aren't calculated, and a narrow line may stand taller.", "Only a few kinds of bond are examined in naming a mode's motion, so it may also stretch others.", "Polar modes are given at their transverse frequencies, with only the Raman area that is scattered within about 15 cm⁻¹ of those. Their longitudinal and oblique waves scatter at other frequencies, and are left out of the lines, the total and the shares.", "Stability away from Γ wasn't calculated.", "The values leave out spin–orbit coupling.", "The remaining notes are on the crystal's structure and ground state.", "The gap in r²SCAN is typically 20 to 30% too narrow, by our tests."], "caution": "Some of these results are doubtful; see the notes after them.", "structure": {"cell": {"a": 6.418, "c": 5.952}, "sites": [["Al", "4a", 0, 0, 0], ["Sb", "4a", 0, 0, 0.4858], ["O", "8b", 0, 0.1903, 0.75], ["O", "8b", 0, 0.1986, 0.2375]], "relaxed_in": "r²SCAN", "starting_structure": "a calculated one from the Open Quantum Materials Database"}, "values": {"lines_allowed_by_symmetry": 22, "strongest_line_cm-1": 777, "strongest_line_percent_of_area": 33, "strongest_line_efficiency_1e-9_per_cm_per_sr": 96, "total_efficiency_1e-9_per_cm_per_sr": 290, "lines": [{"frequency_cm-1": 159, "symmetry": "B2", "area_percent_of_strongest": 2, "kinetic_energy_and_motion": "O 100%"}, {"frequency_cm-1": 169, "symmetry": "E", "area_percent_of_strongest": 8, "kinetic_energy_and_motion": "Sb 45%, O 39%, Al 17%"}, {"frequency_cm-1": 209, "symmetry": "B1", "area_percent_of_strongest": "<1", "kinetic_energy_and_motion": "Sb 77%"}, {"frequency_cm-1": 270, "symmetry": "E", "area_percent_of_strongest": 15, "kinetic_energy_and_motion": "Sb 56%, O 22%, Al 22%"}, {"frequency_cm-1": 309, "symmetry": "B2", "area_percent_of_strongest": 10, "kinetic_energy_and_motion": "O 100%"}, {"frequency_cm-1": 312, "symmetry": "E", "area_percent_of_strongest": 8, "kinetic_energy_and_motion": "O 82%, Sb 16%"}, {"frequency_cm-1": 361, "symmetry": "E", "area_percent_of_strongest": "<1", "kinetic_energy_and_motion": "Al 51%, O 47%"}, {"frequency_cm-1": 408, "symmetry": "E", "area_percent_of_strongest": "<1", "kinetic_energy_and_motion": "Al 79%; stretches Al–O"}, {"frequency_cm-1": 461, "symmetry": "A1", "area_percent_of_strongest": 4, "kinetic_energy_and_motion": "O 48%, Sb 30%, Al 22%"}, {"frequency_cm-1": 490, "symmetry": "E", "area_percent_of_strongest": "<1", "kinetic_energy_and_motion": "O 91%; stretches Al–O"}, {"frequency_cm-1": 499, "symmetry": "B1", "area_percent_of_strongest": 3, "kinetic_energy_and_motion": "Al 73%"}, {"frequency_cm-1": 526, "symmetry": "A1", "area_percent_of_strongest": 8, "kinetic_energy_and_motion": "O 59%, Al 37%; stretches Al–O"}, {"frequency_cm-1": 541, "symmetry": "A1", "area_percent_of_strongest": 66, "kinetic_energy_and_motion": "O 66%, Al 28%; stretches Al–O"}, {"frequency_cm-1": 567, "symmetry": "B1", "area_percent_of_strongest": "<1", "kinetic_energy_and_motion": "O 87%; stretches Al–O"}, {"frequency_cm-1": 592, "symmetry": "E", "area_percent_of_strongest": 1, "kinetic_energy_and_motion": "O 91%; stretches Al–O"}, {"frequency_cm-1": 618, "symmetry": "E", "area_percent_of_strongest": 5, "kinetic_energy_and_motion": "O 97%; stretches Sb–O"}, {"frequency_cm-1": 619, "symmetry": "B1", "area_percent_of_strongest": "<1", "kinetic_energy_and_motion": "O 92%; stretches Sb–O and Al–O"}, {"frequency_cm-1": 677, "symmetry": "E", "area_percent_of_strongest": 3, "kinetic_energy_and_motion": "O 89%; stretches Sb–O"}, {"frequency_cm-1": 692, "symmetry": "A1", "area_percent_of_strongest": 60, "kinetic_energy_and_motion": "O 99%; stretches Sb–O"}, {"frequency_cm-1": 754, "symmetry": "B1", "area_percent_of_strongest": "<1", "kinetic_energy_and_motion": "O 98%; stretches Al–O and Sb–O"}, {"frequency_cm-1": 777, "symmetry": "A1", "area_percent_of_strongest": 100, "kinetic_energy_and_motion": "O 99%; stretches Sb–O"}, {"frequency_cm-1": 828, "symmetry": "B1", "area_percent_of_strongest": 7, "kinetic_energy_and_motion": "O 100%; stretches Sb–O"}], "optical_modes_by_where_symmetry_allows_them": {"Raman": "6B1 + 2B2", "Raman and infrared": "5A1 + 9E", "neither Raman nor infrared": "2A2"}, "mean_electronic_permittivity": 3.67}, "ground_state": {"method": "r²SCAN", "program": "dft", "energy_above_hull_meV_per_atom": 0, "magnetic_order": "none"}, "notes_on_the_results": {"notes": ["The line at 541 cm⁻¹ is 66% as strong as the strongest, so the calculation's error could make them change places.", "In the vibration at 777 cm⁻¹, with the largest move of an atom taken as 0.1 Å, the first-order changes of length include −0.02 to +0.09 Å for Al–O (1.90 to 1.94 Å long, and changing most at 1.93) and −0.10 to +0.04 Å for Sb–O (1.95 to 1.99 Å long, and changing most at 1.95).", "For the three strongest lines, the sites with at least 15% of the kinetic energy are: O2 (50%) and O1 (49%) in the A1 line at 777 cm⁻¹; O2 (39%), Al (28%) and O1 (26%) in the A1 line at 541 cm⁻¹; O1 (58%) and O2 (41%) in the A1 line at 692 cm⁻¹. An element's sites are numbered in the structure's order.", "With a least direct gap of only 2.35 eV in r²SCAN, the Raman strengths are rough, and in our test a gap of 1.2 eV gave ZnO the wrong strongest line. They grow fast as a gap narrows, so any error in the gap shows in them, and a laser of 2.33 eV that is near the real gap, or above it, gives other strengths, by resonance."]}, "run_times": {"this_property": ["r²SCAN DFPT Γ-point phonons, permittivity and Born charges with their ground state (12 atoms, 5×5×5 k-mesh, further k-points of its own for the field's response): 29 s on 16 vCPUs (AMD EPYC).", "r²SCAN DFPT Raman tensors and χ⁽²⁾ with their ground state (12 atoms, 5×5×5 k-mesh, further k-points of its own for the field's response): 37 s on 16 vCPUs (AMD EPYC).", "Together these used 18 vCPU-minutes."]}}